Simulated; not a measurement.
{"formula": "Cs2KNaTe2", "space_group": "Ibam", "property": "electric field gradients and quadrupole couplings", "method": {"name": "r²SCAN+rVV10", "program": "dft", "known_error": "In our tests on 74 crystals, 83 quadrupole couplings of various elements lay typically 10% from the measured ones, and within 25% four times in five, though small ones can be far off."}, "notes": ["The gradients are for atoms at rest. Vzz is the tensor's principal value of largest size. A coupling is the size of eQVzz/h, for the isotope's tabulated quadrupole moment Q (Stone, IAEA, INDC(NDS)-0833, 2021).", "Spin–orbit coupling is left out, which can move the gradients at and beside Te. In our tests it moved some heavy elements' by next to nothing, and Bi's in Bi₂Se₃ by over half.", "The remaining notes are on the crystal's structure and ground state.", "The gap in r²SCAN+rVV10 is typically 20 to 30% too narrow, by our tests.", "With spin–orbit coupling a gap in r²SCAN+rVV10 is usually too narrow, so it needn't be nearer the real one than the gap without."], "caution": "Some of these results are doubtful; see the notes after them.", "structure": {"cell": {"a": 7.736, "b": 17.406, "c": 7.64}, "sites": [["Cs", "8j", 0.2515, 0.3259, 0], ["K", "4a", 0, 0, 0.25], ["Na", "4b", 0.5, 0, 0.25], ["Te", "8j", 0.2267, 0.607, 0]], "relaxed_in": "r²SCAN+rVV10", "starting_structure": "a calculated one from the Alexandria database"}, "values": {"sites": {"Cs": {"Vzz_1e21_V_per_m2": 3.98, "asymmetry": 0.29, "isotope": "133Cs", "quadrupole_coupling_size_MHz": 0.33, "highest_NQR_line_MHz": 0.07}, "K": {"Vzz_1e21_V_per_m2": -1.04, "asymmetry": 0.02, "isotope": "39K", "quadrupole_coupling_size_MHz": 1.52, "highest_NQR_line_MHz": 0.761}, "Na": {"Vzz_1e21_V_per_m2": 0.165, "asymmetry": 0.87, "Vzz_axis": "along a", "isotope": "23Na", "quadrupole_coupling_size_MHz": 0.415, "highest_NQR_line_MHz": 0.232}, "Te": {"Vzz_1e21_V_per_m2": 5.01, "asymmetry": 0.64}}}, "ground_state": {"method": "r²SCAN+rVV10", "program": "dft", "energy_above_hull_meV_per_atom": 21, "magnetic_order": "none"}, "notes_on_the_results": {"notes": ["Where the asymmetry is near 1, Vzz's sign and axis say little."]}, "run_times": {"this_property": ["r²SCAN+rVV10 single point with electric field gradients (12 atoms, 75 k-points): 37 s on 4 vCPUs (Intel Xeon)."]}}